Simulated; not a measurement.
{"formula": "UNi2As2", "space_group": "P4/nmm", "property": "vacancy", "of": {"defect": "Ni vacancy", "charge": 0}, "method": {"name": "r²SCAN supercell, relaxed in a fixed cell", "program": "dft", "known_error": "In 25 pure metals the vacancy's energy was 0.3 eV from the measured one on average and up to 1.1 eV off; no alloy or metallic compound was checked, and of magnetic compounds only two oxides, whose O vacancies were 0.3 and 0.9 eV too high."}, "notes": ["An element's sites are numbered in the order in which the structure lists them.", "The values leave out spin–orbit coupling.", "The remaining notes are on the crystal's structure and ground state.", "A real form can lie above another if it is made at high pressure or temperature. DFT can also misrank two forms, as r²SCAN puts rutile above anatase, and hcp Co above bcc.", "A partly filled 5f shell has several states in r²SCAN, and a calculation can end in one that is up to 0.1 eV per atom above the lowest, with another gap and another ranking of the magnetic orders. In our tests, r²SCAN's volumes for metals with moments on uranium ran from 4% too small to 7% too large.", "DFT can miss strong correlation in the 5f bands of uranium, so the real states at the Fermi level may be quite different.", "r²SCAN can give a metal moments that are too large, or that the real one lacks, and can choose the wrong order."], "caution": "The crystal's structure or ground state is in some doubt; see the notes after the results.", "values": {"formation_energy_with_its_atom_put_in_its_element_eV": null, "element_as": null, "change_of_net_moment_muB": null}, "structure": {"origin_choice": 2, "cell": {"a": 4.195, "c": 9.189}, "sites": [["U", "2c", 0.25, 0.25, 0.2471], ["Ni", "2a", 0.75, 0.25, 0], ["Ni", "2c", 0.25, 0.25, 0.6167], ["As", "2b", 0.75, 0.25, 0.5], ["As", "2c", 0.25, 0.25, 0.8701]], "relaxed_in": "r²SCAN", "starting_structure": "a calculated one from the Materials Project"}, "ground_state": {"method": "r²SCAN", "program": "dft", "energy_above_hull_meV_per_atom": 24, "magnetic_order": "antiferromagnetic", "kind_of_order_is_decided_in_this_method": false}, "notes_on_the_results": {"notes": ["Its energy isn't settled. Its run on the final, finer k-points didn't finish, which leaves only its energy on the relaxation's. In a supercell of 80 atoms that repeats every 11.8 Å, the calculation gave 0.28 eV for the vacancy on Ni1, against ferromagnetic fcc Ni (space group Fm-3m). A lone vacancy's energy in this crystal may be very different, so nothing here counts as a value. A learned potential (PET-OMat) gave DFT its first guess.", "The remaining notes are on the crystal's structure and ground state.", "The crystal lies 24 meV per atom above another structure of this formula, one built by analogy with a form of ThNi₂P₂, in space group Pnma.", "The ground state's moments on uranium are the spins alone, without the orbital moments that spin–orbit coupling brings. The real moments on uranium, and their order, may be quite different, and in many such metals they vanish.", "The magnetic order is undecided, since the lowest states are too close to rank with confidence.", "In its magnetic order, a distortion strains the crystal by up to 0.6%, which is averaged out in the structure that is given.", "Spin–orbit coupling takes the ground state's density of states at the Fermi level from 0.52 to 0.64 per eV per atom."]}, "run_times": {"this_property": ["The learned potential PET-OMat, relaxations of a supercell with a vacancy (79 atoms, 2 defect positions): 75 s on 16 vCPUs (AMD EPYC).", "r²SCAN relaxation in a fixed cell, 3 runs (16 k-points, spin-polarised): from 88 min (79 atoms, 5 steps) to 3.3 h (80 atoms, 6 steps) on 16 vCPUs (AMD EPYC), summing to 7.9 h.", "r²SCAN single point (20 atoms, 500 k-points, spin-polarised): 3.5 min on 16 vCPUs (AMD EPYC).", "r²SCAN single point (20 atoms, 64 k-points, spin-polarised): 2.4 min on 4 vCPUs (AMD EPYC).", "r²SCAN single point, 2 runs (79 atoms, 16 k-points, spin-polarised): 1.7 to 1.9 h each on 32 vCPUs (Intel Xeon).", "r²SCAN single point, with its SCF unconverged, 2 runs (79 atoms, 16 k-points, spin-polarised): 37 to 58 min each on 16 vCPUs (AMD EPYC).", "r²SCAN single point, unfinished (79 atoms, 5×5×5 k-mesh, spin-polarised): 5.0 h on 32 vCPUs (AMD EPYC).", "r²SCAN relaxation in a fixed cell, with its SCF unconverged (80 atoms, 16 k-points, spin-polarised): 56 min on 16 vCPUs (AMD EPYC).", "r²SCAN relaxation in a fixed cell, out of memory (80 atoms, 16 k-points, spin-polarised): 5 s on 32 vCPUs (Intel Xeon).", "Together these used 445 vCPU-hours.", "Its runs, timed or not, include those on the perfect crystal, but not any shared ones behind its element's energy."]}}